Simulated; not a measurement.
{"formula": "CsHgZnF6", "space_group": "Imma", "property": "magnetic ground state among collinear orders", "method": {"name": "r²SCAN", "program": "dft", "known_error": "On oxides and halides that come out as metals without a U in our tests, it told rightly whether a magnet has a net moment or is an antiferromagnet in 25 of 44, and gave moments to 32 of 38 that have no magnetic order. Its competing phases and elements may have used any of our builds. Put on one zero, their energies agreed within 0.13 meV per atom in nine of ten, but about one magnetic run in fifty ended in another state."}, "notes": ["The moments are spins alone, and a site's is that within a sphere whose radius is about 0.4 of its atom's shortest bond.", "A label such as F1 counts that element's sites, in the structure's order.", "The values with spin–orbit coupling rest on a further run, with no atom moved and the spins started along c. All the others leave it out.", "Without a U, r²SCAN can turn an insulating oxide or halide with moments into a metal.", "r²SCAN can give a metal moments that are too large, or that the real one lacks, and can choose the wrong order."], "caution": "Some of these results are doubtful; see the notes after them.", "values": {"magnetic_order": "ferromagnetic", "kind_of_order_is_decided_in_this_method": false, "net_moment_μB_per_formula_unit": 0.97, "magnetisation_T": 0.072, "site_moments_μB": {"Hg": 0.23, "Zn": 0.12, "F1": 0.07, "F2": 0.13, "F3": 0.11}, "spin_polarisation_at_fermi_level_percent": -68, "with_spin_orbit": {"sizes_of_spin_moments_μB": {"Hg": 0.22}, "net_spin_moment_μB_per_formula_unit": 0.89}, "without_it_on_the_same_k_points": {"sizes_of_spin_moments_μB": {"Hg": 0.22}, "net_spin_moment_μB_per_formula_unit": 0.93}, "list_of_orders": [{"order": "parallel spins", "energy_meV_per_magnetic_atom": 0}, {"order": "spins opposed in none of the Hg–Hg pairs at 3.95 Å and all at 6.51 Å", "energy_meV_per_magnetic_atom": 1.3}, {"order": "spins opposed in none of the Hg–Hg pairs at 3.95 Å and half at 6.51 Å", "energy_meV_per_magnetic_atom": 2.4}, {"order": "spins opposed in half of the Hg–Hg pairs at 3.95 Å and none at 6.51 Å", "energy_meV_per_magnetic_atom": 8.2}]}, "structure": {"cell": {"a": 7.533, "b": 7.9, "c": 10.608}, "sites": [["Cs", "4e", 0, 0.25, 0.595], ["Hg", "4a", 0, 0, 0], ["Zn", "4c", 0.25, 0.25, 0.25], ["F", "4e", 0, 0.25, 0.2894], ["F", "4e", 0, 0.25, 0.9005], ["F", "16j", 0.2236, 0.0712, 0.1196]], "relaxed_in": "r²SCAN", "starting_structure": "a calculated one from the Alexandria database"}, "ground_state": {"method": "r²SCAN", "program": "dft", "energy_above_hull_meV_per_atom": 18}, "notes_on_the_results": {"notes": ["By their coarse meshes of k-points, the list's energies can be several meV off.", "The polarisation is averaged over about 0.1 eV, and is negative since it favours the minority spin.", "The magnetic order is undecided, since the lowest states are too close to rank with confidence. One of them has opposed spins and no net moment, and the values are for another. The pairs that F bridges at over 140° are Zn–F–Zn at 3.77 Å (155°).", "This is the lowest state found from nine collinear starts. The list's distances and energies, per Hg or Zn atom, are from rougher runs with fewer k-points, on the structure relaxed from parallel spins. With the two compared states relaxed and with the full k-points, the best other state lies 1.9 meV per Hg or Zn atom higher. The list leaves out further states, from +10.4 up.", "The majority spin has a gap of 3.55 eV, with the Fermi level within 0.05 eV of its lower edge."]}}